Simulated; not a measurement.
{"formula": "Mg5Ag2", "space_group": "C2/c", "property": "orbital make-up of the electronic states", "method": {"name": "r²SCAN, with Löwdin's projections of the states", "program": "our DFT code", "known_error": "In our tests on 61 crystals, our DFT code and VASP agreed within 0.05 eV on a centre and 1 point on a share nine times in ten, but another choice of orbitals often changes a share by 10 to 60% of itself, and typically moves a centre by 0.1 eV, or by 0.3 for an early metal's d and 0.7 for a metal's p."}, "notes": ["Our DFT code projects the states on free atoms' orbitals, made orthogonal by Löwdin's method, and our own script averages over energy, so counts and shares are approximate.", "A shell's centre is the mean energy of the middle 80% of its filled states, over all its element's atoms, and its marks are the means around their 10% and 90% points. Its count includes its share of the bonds, so a formally empty shell has one too.", "Energies are from the Fermi level, and states are counted down to −12 eV. A shell may have gaps between its marks, so its centre is a mean and needn't be a level. Weight in a distant band can pull a mark far out, and the centre too.", "Densities of states are of both spins, and are converged to about 5%, except beside narrow peaks and in dips. Those at the Fermi level are averaged over about 0.1 eV, so beside a steep edge they take in its tail."], "caution": "Some of these results are doubtful; see the notes after them.", "values": {"filled_shells": {"Ag 4d": {"electrons_per_atom": 9.9, "centre_eV": -5.41, "lower_mark_eV": -5.8, "upper_mark_eV": -4.9}}, "states_at_the_fermi_level_per_eV_per_atom": 0.3, "mean_states_per_eV_per_atom_in_ranges_from_the_fermi_level": {"−1.5 to 0 eV": 0.34, "−0.3 to 0 eV": 0.33, "0 to 0.3 eV": 0.27, "0 to 1.5 eV": 0.29}, "shares_at_the_fermi_level_percent": {"Ag 4d": 2, "the rest": 98}, "states_at_the_fermi_level_per_eV_per_atom_of_its_element": {"Ag 4d": 0.024}}, "structure": {"cell": {"a": 13.752, "b": 5.152, "c": 7.939, "beta": 97.47}, "sites": [["Mg", "4e", 0, 0.2496, 0.25], ["Mg", "8f", 0.121, 0.1842, 0.9489], ["Mg", "8f", 0.2175, 0.3402, 0.3213], ["Ag", "8f", 0.0859, 0.3137, 0.5957]], "relaxed_in": "r²SCAN", "starting_structure": "a calculated one from the Alexandria database"}, "ground_state": {"method": "r²SCAN", "program": "our DFT code", "energy_above_hull_meV_per_atom": 29, "magnetic_order": "none"}, "notes_on_the_results": {"notes": ["Within 1.5 eV of the Fermi level the density of states, per eV and atom and averaged over about 0.1 eV, is highest (0.37) at −0.75 eV. Within 1.5 eV of the Fermi level it is lowest (0.25) at +0.35 eV.", "The rest of the states lies in shells that aren't named, such as most elements' outer s, or in no orbital, as between the atoms. At the Fermi level it is so large that the named shells are a poor description. Most metals' empty p shells aren't projected on, so their neighbours' counts and shares take in part of that weight."]}, "run_times": {"this_property": ["Our DFT code, r²SCAN single point with density of states (14 atoms, 320 k-points, 1,764-point k-mesh for the density of states): 2.2 min on 16 vCPUs (Intel Xeon)."]}}